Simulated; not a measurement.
{"subject": "A step of wet etching: the Si–O bond of Si(OSiH₃)₂(OH)–OH, attacked in water by H₂F₃⁻, with 3 further water molecules", "context": "The cluster is a free molecule that stands for one site of SiO₂, with no lattice to hold it. The etchant is met in concentrated HF. Clusters and etchants are crossed systematically, so this needn't be a workable etch, and one step's rate isn't a film's etch rate.", "cluster_smiles": "O[Si:1](O[SiH3])(O[SiH3])[OH:2]", "etchant_smiles": "[F-:3].F.F", "numbered_atoms": "1 is the centre, 2 leaves it, and 3 or an atom like it attacks. Protons on N, O, S and halogens are free to move, so the names are of the starting forms.", "total_charge": -1, "method": {"search": "A learned potential (OrbMol-v2), with a correction for the solvent that we fitted to DFT, searched at random for the complexes, intermediates and saddles, with protons passing directly or by way of the other molecules. It kept only paths on which the named etchant breaks the named bond, though a water may bind the centre too, and which leave the cluster's other bonds whole. So an attack by another of the molecules, on another bond or on a capping group may be faster. Most of that search ran on a quicker network that we taught to copy the potential, which then refined the lowest. All structures are closed shells, so no path by way of radicals, or of the solid's own electrons and holes, was searched.", "structures_and_vibrations": "B3LYP-D4 in PySCF, in a C-PCM continuum of water with SMD's radii (but at least 2 Å for metals), then converged the lowest candidates, followed each saddle downhill to both its ends by relaxations in short steps, and gave the vibrations, by differences of its forces. Its basis is def2-SVP on H to F, and def2-TZVP on heavier atoms without the main groups' f functions, with diffuse functions on N, chalcogens and halogens. Every structure, vibration and energy here is from DFT or beyond. ", "energies": "Final energies are single points by PySCF, in the def2-TZVPD basis with density fitting, in SMD's continuum of water at 25 °C, with SMD18's radii for Br and I and at least 2 Å for each metal. Elements past Kr have def2's scalar-relativistic core potentials, and there is no other relativity, no spin–orbit coupling and no counterpoise correction. The second continuum is C-PCM, with 1.2 times the van der Waals radii (1.32 Å for H, and at least 2.4 Å for metals) and no surface tensions. The values in a vacuum are on the same structures. There most ions with two or more negative charges don't bind their last electrons, which only the basis holds in. CCSD(T) is a composite estimate of its basis limit in a vacuum, with ωB97M-V's solvation energy added: Hartree–Fock in quadruple zeta, MP2's correlation extrapolated from triple and quadruple zeta (both by PySCF), and Psi4's DLPNO-CCSD(T) less its local MP2 in triple zeta, with its normal cut-offs, but for a tight one on pairs and looser ones on triples. The bases are jun-cc-pV(n+d)Z for H, B to F and Al to Cl, cc-pwCVnZ for the d block, and aug-cc-pwCVnZ less its highest diffuse shell for the heavier p block, with core potentials from Cu on. The d block's outer cores and the heavier p block's d shells are correlated, and other cores are frozen. On 14 small reactions of ours, the local approximation was 0.014 eV (0.6% of their mean size) from canonical CCSD(T) on average, and at most 0.04 eV (3%), and bound every complex a little too weakly.", "charges_and_bond_orders": "Charges, Wiberg's bond orders (both in intrinsic atomic orbitals) and frontier levels are ωB97M-V's in SMD. Atoms are numbered by their lines in that point's own structure, and angles are in degrees.", "free_energies": "A free energy adds to each method's energy the zero-point and thermal terms of a rigid rotor and harmonic oscillator, with Grimme's free-rotor entropy for soft modes, at 1 mol/L. Each state is the lowest arrangement that was found for it, with no symmetry number or entropy of conformers, so values are for one bond. Changes of conformer and of hydrogen bonds, the moves of protons away from an intermediate's centre or within the reactants' and products' complexes, and a metal's uptake of water are all taken to be fast.", "barriers_and_rates": "The barrier is the largest rise in free energy along the path, from the separate reactants, their complex, or any intermediate that is reached before that rise's top. B3LYP-D4, with estimated thermal terms, judges which minima off the path are so reached. But where such a minimum seemed deep enough to raise the barrier, and its way in lay within about 30 kJ/mol of that top, ωB97M-V at 25 °C settles it for all methods. Every method's barrier is along the path that is lowest by ωB97M-V, which needn't be its own lowest. Rates are Eyring's, with no tunnelling or recrossing. The continuum is that of pure water at 25 °C at every temperature, which is a rough stand-in for a hot or concentrated bath, and its own entropy is counted in the energy. Bringing molecules together costs a gas's entropy here, so a barrier from the separate reactants probably grows too fast with temperature, by roughly 15 kJ/mol in 100 K, and these rates give no reliable activation energy."}, "known_errors": "These calculations missed their check against measurements, in every method. On 31 measured rates of molecules in water, ωB97M-V's barriers are 13 kJ/mol (17%) off on average, which is over a hundredfold in rate. It orders 49 of 53 clearly different pairs of molecules' rates rightly, but its differences are about as far off as the measured ones are large. Against 19 etch rates of Si, Ge and their compounds, each taken as one site's barrier, it's 27 kJ/mol (30%) off, and orders only 16 of 21 clear pairs rightly, so it doesn't predict selectivities. Its 22 activation energies are 30 kJ/mol (51%) too low on average. No molecule tested an oxidation, fluoride's attack on Si, or any bond of Si or Ge but Si–O, and nothing tested HfO₂, ZrO₂, a low-k film or any III–V compound but AlN. For Si–O bonds, ωB97M-V's barriers are 13 kJ/mol (19%) too high on average for four methylsiloxanes with H₃O⁺ and OH⁻, but 30 (30%) too low against six etch rates of silica. In our own tests, three new searches in place of the one, with an earlier and less thorough way of following them up, moved 102 barriers by 4 kJ/mol (6%) on average, 13 of them by over 10, and by at most 26. Converging and vibrating the structures again in a triple-zeta basis on every atom moved 21 smaller cases' barriers by 1.2 kJ/mol (1.4%) on average, and by at most 4. The forces leave out the grid's response. Adding it, on a finer grid, moved 34 structures' free energies by 0.3 kJ/mol on average (0.4% of a typical barrier), and by at most 3.", "separate_reactants": {"about": "The zero of every level is the cluster alone at 1 mol/L, and the etchant together with its waters at 1 mol/L, each in the continuum.", "cluster": {"centre": "Si2", "centre's_charge": 1.96, "centre's_neighbours": [{"atoms": "Si2–O3", "group": "OH, which leaves", "length_ang": 1.636, "bond_order": 0.75, "charge": -0.91, "hydrogen_bonds_accepted": 0}, {"atoms": "Si2–O1", "group": "OH", "length_ang": 1.633, "bond_order": 0.76, "charge": -0.91, "hydrogen_bonds_accepted": 0, "angle_from_the_leaving_atom": 113}, {"atoms": "Si2–O4", "group": "O(Si)", "length_ang": 1.619, "bond_order": 0.72, "charge": -1.02, "hydrogen_bonds_accepted": 0, "angle_from_the_leaving_atom": 106}, {"atoms": "Si2–O6", "group": "O(Si)", "length_ang": 1.619, "bond_order": 0.73, "charge": -1.02, "hydrogen_bonds_accepted": 0, "angle_from_the_leaving_atom": 112}], "highest_filled_eV": -11.099, "lowest_empty_eV": 0.637, "imaginary_modes_counted_as_real_per_cm": ["16i"]}, "etchant_with_its_waters": {"molecules": "HF₂⁻ + HF + 3 H₂O", "highest_filled_eV": -11.493}}, "mechanism": "associative: the centre takes a new group, and the bond breaks afterwards", "lowest_path_found": [{"point": "the reactants' complex", "molecules": "Si₃H₈O₄ + HF₂⁻ + HF + 3 H₂O", "free_energy_at_25_C_kJ_per_mol": {"ωB97M-V": 12.6, "PBE0-D3(BJ)": 10.5, "r²SCAN-D4": 2.6, "LC-ωPBE-D3(BJ)": 18.0, "ωB97M-V in C-PCM": 16.2}, "energy_without_thermal_terms_by_ωB97M-V_kJ_per_mol": -57.7, "centre": "Si2", "centre's_charge": 1.93, "centre's_neighbours": [{"atoms": "Si2–O7", "group": "OH, which leaves", "length_ang": 1.636, "bond_order": 0.74, "charge": -0.91, "hydrogen_bonds_accepted": 1}, {"atoms": "Si2–O1", "group": "OH", "length_ang": 1.624, "bond_order": 0.79, "charge": -0.94, "hydrogen_bonds_accepted": 0, "angle_from_the_leaving_atom": 113}, {"atoms": "Si2–O3", "group": "O(Si)", "length_ang": 1.624, "bond_order": 0.72, "charge": -1.02, "hydrogen_bonds_accepted": 0, "angle_from_the_leaving_atom": 105}, {"atoms": "Si2–O5", "group": "O(Si)", "length_ang": 1.625, "bond_order": 0.72, "charge": -1.02, "hydrogen_bonds_accepted": 0, "angle_from_the_leaving_atom": 111}]}, {"point": "saddle 1", "what": "Between the two ends of its descents, Si2–F10 forms and H29 moves from F9 to O7.", "unstable_mode_per_cm": "136i", "that_mode_mostly_changes": ["Si2–F10"], "free_energy_at_25_C_kJ_per_mol": {"ωB97M-V": 46.3, "PBE0-D3(BJ)": 56.5, "r²SCAN-D4": 46.0, "LC-ωPBE-D3(BJ)": 57.4, "ωB97M-V in C-PCM": 49.1}, "energy_without_thermal_terms_by_ωB97M-V_kJ_per_mol": -27.1, "centre": "Si2", "centre's_charge": 1.91, "centre's_neighbours": [{"atoms": "Si2–O7", "group": "OH, which leaves", "length_ang": 1.698, "bond_order": 0.61, "charge": -0.84, "hydrogen_bonds_accepted": 1}, {"atoms": "Si2–O1", "group": "OH", "length_ang": 1.656, "bond_order": 0.72, "charge": -0.88, "hydrogen_bonds_accepted": 1, "angle_from_the_leaving_atom": 98}, {"atoms": "Si2–O3", "group": "O(Si)", "length_ang": 1.633, "bond_order": 0.72, "charge": -1.01, "hydrogen_bonds_accepted": 0, "angle_from_the_leaving_atom": 96}, {"atoms": "Si2–O5", "group": "O(Si)", "length_ang": 1.635, "bond_order": 0.72, "charge": -1.01, "hydrogen_bonds_accepted": 0, "angle_from_the_leaving_atom": 99}, {"atoms": "Si2–F10", "group": "F", "length_ang": 2.154, "bond_order": 0.22, "charge": -0.61, "hydrogen_bonds_accepted": 1, "angle_from_the_leaving_atom": 179}], "other_changing_bonds": [{"atoms": "O7–H29", "length_ang": 1.349, "bond_order": 0.3}, {"atoms": "F9–H29", "length_ang": 1.04, "bond_order": 0.52}]}, {"point": "intermediate 1", "what": "an adduct", "molecules": "Si₃H₉O₄F + HF₂⁻ + 3 H₂O", "free_energy_at_25_C_kJ_per_mol": {"ωB97M-V": 21.1, "PBE0-D3(BJ)": 29.4, "r²SCAN-D4": 15.0, "LC-ωPBE-D3(BJ)": 31.6, "ωB97M-V in C-PCM": 27.3}, "energy_without_thermal_terms_by_ωB97M-V_kJ_per_mol": -64.1, "centre": "Si2", "centre's_charge": 1.92, "centre's_neighbours": [{"atoms": "Si2–O7", "group": "OH₂, which leaves", "length_ang": 1.854, "bond_order": 0.42, "charge": -0.72, "hydrogen_bonds_accepted": 0}, {"atoms": "Si2–O1", "group": "OH", "length_ang": 1.672, "bond_order": 0.7, "charge": -0.88, "hydrogen_bonds_accepted": 1, "angle_from_the_leaving_atom": 89}, {"atoms": "Si2–O3", "group": "O(Si)", "length_ang": 1.653, "bond_order": 0.69, "charge": -1.02, "hydrogen_bonds_accepted": 0, "angle_from_the_leaving_atom": 87}, {"atoms": "Si2–O5", "group": "O(Si)", "length_ang": 1.654, "bond_order": 0.69, "charge": -1.02, "hydrogen_bonds_accepted": 0, "angle_from_the_leaving_atom": 88}, {"atoms": "Si2–F8", "group": "F", "length_ang": 1.723, "bond_order": 0.49, "charge": -0.63, "hydrogen_bonds_accepted": 0, "angle_from_the_leaving_atom": 180}]}, {"point": "saddle 2", "what": "Between the two ends of its descents, Si2–O7 breaks.", "unstable_mode_per_cm": "105i", "that_mode_mostly_changes": ["Si2–O7"], "free_energy_at_25_C_kJ_per_mol": {"ωB97M-V": 24.3, "PBE0-D3(BJ)": 37.8, "r²SCAN-D4": 24.4, "LC-ωPBE-D3(BJ)": 38.7, "ωB97M-V in C-PCM": 32.8}, "energy_without_thermal_terms_by_ωB97M-V_kJ_per_mol": -51.9, "centre": "Si2", "centre's_charge": 1.94, "centre's_neighbours": [{"atoms": "Si2–O7", "group": "OH₂, which leaves", "length_ang": 2.238, "bond_order": 0.22, "charge": -0.74, "hydrogen_bonds_accepted": 0}, {"atoms": "Si2–O1", "group": "OH", "length_ang": 1.629, "bond_order": 0.78, "charge": -0.91, "hydrogen_bonds_accepted": 1, "angle_from_the_leaving_atom": 87}, {"atoms": "Si2–O3", "group": "O(Si)", "length_ang": 1.63, "bond_order": 0.72, "charge": -1.01, "hydrogen_bonds_accepted": 0, "angle_from_the_leaving_atom": 83}, {"atoms": "Si2–O5", "group": "O(Si)", "length_ang": 1.636, "bond_order": 0.7, "charge": -1.02, "hydrogen_bonds_accepted": 0, "angle_from_the_leaving_atom": 80}, {"atoms": "Si2–F8", "group": "F", "length_ang": 1.661, "bond_order": 0.55, "charge": -0.62, "hydrogen_bonds_accepted": 0, "angle_from_the_leaving_atom": 177}]}, {"point": "the products' complex", "molecules": "Si₃H₇O₃F + HF₂⁻ + 4 H₂O", "free_energy_at_25_C_kJ_per_mol": {"ωB97M-V": 6.2, "PBE0-D3(BJ)": 8.7, "r²SCAN-D4": 2.2, "LC-ωPBE-D3(BJ)": 13.4, "ωB97M-V in C-PCM": 15.2}, "energy_without_thermal_terms_by_ωB97M-V_kJ_per_mol": -63.4, "centre": "Si2", "centre's_charge": 2.0, "centre's_neighbours": [{"atoms": "Si2–O7", "group": "OH₂, which leaves", "length_ang": 4.478, "bond_order": 0, "charge": -0.87, "hydrogen_bonds_accepted": 0}, {"atoms": "Si2–O1", "group": "OH", "length_ang": 1.612, "bond_order": 0.79, "charge": -0.92, "hydrogen_bonds_accepted": 1}, {"atoms": "Si2–O3", "group": "O(Si)", "length_ang": 1.609, "bond_order": 0.75, "charge": -1.02, "hydrogen_bonds_accepted": 0}, {"atoms": "Si2–O5", "group": "O(Si)", "length_ang": 1.607, "bond_order": 0.75, "charge": -1.02, "hydrogen_bonds_accepted": 0}, {"atoms": "Si2–F8", "group": "F", "length_ang": 1.612, "bond_order": 0.62, "charge": -0.58, "hydrogen_bonds_accepted": 0}]}], "barrier": {"at_25_C_kJ_per_mol": {"ωB97M-V": 46.3, "PBE0-D3(BJ)": 56.5, "r²SCAN-D4": 46.0, "LC-ωPBE-D3(BJ)": 57.4, "ωB97M-V in C-PCM": 49.1}, "range_over_the_methods_kJ_per_mol": 11.4, "that_range_as_percent_of_ωB97M-V's_barrier": 25, "by_ωB97M-V_it_runs": "from the separate reactants to saddle 1", "its_parts_by_ωB97M-V_kJ_per_mol": {"energy_in_a_vacuum": -89.8, "the_continuum": 62.7, "zero_point_energy": 13.6, "thermal_enthalpy": -1.5, "minus_T_times_entropy": 61.3}, "the_same_rise_by_the_structures'_B3LYP-D4_kJ_per_mol": 60.3}, "rates": [{"celsius": 25, "barrier_by_ωB97M-V_kJ_per_mol": 46.3, "log10_of_the_rate_per_second_with_1_mol_per_L_of_etchant": {"ωB97M-V": 4.7, "PBE0-D3(BJ)": 2.9, "r²SCAN-D4": 4.7, "LC-ωPBE-D3(BJ)": 2.7, "ωB97M-V in C-PCM": 4.2}, "log10_of_the_dilute_rate_constant_from_the_separate_reactants_by_ωB97M-V_L_per_mol_s": 4.7}, {"celsius": 80, "barrier_by_ωB97M-V_kJ_per_mol": 57.4, "log10_of_the_rate_per_second_with_1_mol_per_L_of_etchant": {"ωB97M-V": 4.4, "PBE0-D3(BJ)": 2.9, "r²SCAN-D4": 4.4, "LC-ωPBE-D3(BJ)": 2.7, "ωB97M-V in C-PCM": 4.0}}], "another_path": {"mechanism": "associative: the centre takes a new group, and the bond breaks afterwards", "points": ["the reactants' complex", {"point": "saddle 3", "what": "Between the two ends of its descents, Si2–F10 forms.", "unstable_mode_per_cm": "136i", "that_mode_mostly_changes": ["Si2–F10"], "free_energy_at_25_C_kJ_per_mol": {"ωB97M-V": 47.6, "PBE0-D3(BJ)": 57.6, "r²SCAN-D4": 43.0, "LC-ωPBE-D3(BJ)": 60.3, "ωB97M-V in C-PCM": 53.1}, "energy_without_thermal_terms_by_ωB97M-V_kJ_per_mol": -33.1, "centre": "Si2", "centre's_charge": 1.89, "centre's_neighbours": [{"atoms": "Si2–O7", "group": "OH, which leaves", "length_ang": 1.654, "bond_order": 0.72, "charge": -0.9, "hydrogen_bonds_accepted": 1}, {"atoms": "Si2–O1", "group": "OH", "length_ang": 1.666, "bond_order": 0.7, "charge": -0.88, "hydrogen_bonds_accepted": 1, "angle_from_the_leaving_atom": 118}, {"atoms": "Si2–O3", "group": "O(Si)", "length_ang": 1.676, "bond_order": 0.64, "charge": -1.03, "hydrogen_bonds_accepted": 0, "angle_from_the_leaving_atom": 100}, {"atoms": "Si2–O5", "group": "O(Si)", "length_ang": 1.642, "bond_order": 0.71, "charge": -1.01, "hydrogen_bonds_accepted": 0, "angle_from_the_leaving_atom": 117}, {"atoms": "Si2–F10", "group": "F", "length_ang": 2.126, "bond_order": 0.24, "charge": -0.6, "hydrogen_bonds_accepted": 1, "angle_from_the_leaving_atom": 82}]}, {"point": "intermediate 2", "what": "an adduct", "molecules": "Si₃H₈O₄F⁻ + HF₂⁻ + H₃O⁺ + 2 H₂O", "free_energy_at_25_C_kJ_per_mol": {"ωB97M-V": 38.9, "PBE0-D3(BJ)": 41.7, "LC-ωPBE-D3(BJ)": 44.5}, "energy_without_thermal_terms_by_ωB97M-V_kJ_per_mol": -42.3, "centre": "Si2", "centre's_charge": 1.9, "centre's_neighbours": [{"atoms": "Si2–O7", "group": "OH, which leaves", "length_ang": 1.762, "bond_order": 0.53, "charge": -0.85, "hydrogen_bonds_accepted": 1}, {"atoms": "Si2–O1", "group": "OH", "length_ang": 1.687, "bond_order": 0.68, "charge": -0.88, "hydrogen_bonds_accepted": 1, "angle_from_the_leaving_atom": 91}, {"atoms": "Si2–O3", "group": "O(Si)", "length_ang": 1.667, "bond_order": 0.67, "charge": -1.02, "hydrogen_bonds_accepted": 0, "angle_from_the_leaving_atom": 89}, {"atoms": "Si2–O5", "group": "O(Si)", "length_ang": 1.669, "bond_order": 0.67, "charge": -1.02, "hydrogen_bonds_accepted": 0, "angle_from_the_leaving_atom": 93}, {"atoms": "Si2–F8", "group": "F", "length_ang": 1.765, "bond_order": 0.45, "charge": -0.64, "hydrogen_bonds_accepted": 0, "angle_from_the_leaving_atom": 177}]}, {"point": "saddle 4", "what": "Between the two ends of its descents, H21 moves from O11 to O7.", "unstable_mode_per_cm": "514i", "that_mode_mostly_changes": ["O7–H21", "O11–H21"], "free_energy_at_25_C_kJ_per_mol": {"ωB97M-V": 31.4, "PBE0-D3(BJ)": 34.1, "r²SCAN-D4": 20.2, "LC-ωPBE-D3(BJ)": 36.8, "ωB97M-V in C-PCM": 36.8}, "energy_without_thermal_terms_by_ωB97M-V_kJ_per_mol": -39.5, "note": "By ωB97M-V, with the thermal terms, it lies under a neighbouring minimum, and so is no barrier from that side.", "centre": "Si2", "centre's_charge": 1.91, "centre's_neighbours": [{"atoms": "Si2–O7", "group": "OH, which leaves", "length_ang": 1.805, "bond_order": 0.48, "charge": -0.8, "hydrogen_bonds_accepted": 1}, {"atoms": "Si2–O1", "group": "OH", "length_ang": 1.678, "bond_order": 0.69, "charge": -0.88, "hydrogen_bonds_accepted": 1, "angle_from_the_leaving_atom": 88}, {"atoms": "Si2–O3", "group": "O(Si)", "length_ang": 1.661, "bond_order": 0.68, "charge": -1.02, "hydrogen_bonds_accepted": 0, "angle_from_the_leaving_atom": 91}, {"atoms": "Si2–O5", "group": "O(Si)", "length_ang": 1.664, "bond_order": 0.68, "charge": -1.02, "hydrogen_bonds_accepted": 0, "angle_from_the_leaving_atom": 89}, {"atoms": "Si2–F8", "group": "F", "length_ang": 1.745, "bond_order": 0.47, "charge": -0.63, "hydrogen_bonds_accepted": 0, "angle_from_the_leaving_atom": 178}], "other_changing_bonds": [{"atoms": "O7–H21", "length_ang": 1.239, "bond_order": 0.39}, {"atoms": "O11–H21", "length_ang": 1.179, "bond_order": 0.45}], "other_imaginary_modes_counted_as_real_per_cm": ["8i"]}, "intermediate 1", "saddle 2", "the products' complex"], "barrier_at_25_C_kJ_per_mol": {"ωB97M-V": 47.6, "PBE0-D3(BJ)": 57.6, "r²SCAN-D4": 43.0, "LC-ωPBE-D3(BJ)": 60.3, "ωB97M-V in C-PCM": 53.1}}, "net_reaction": {"about": "That bond's reaction with the neutral reagent, between separate molecules in the continuum with no explicit water, each at 1 mol/L but for water, which is pure. Against eight measured equilibria, ωB97M-V's net reactions are 28 kJ/mol (109%) too favourable for the four in which HF replaces a borate's OH, and 6 (47%) off on average for the rest. Against the NBS tables (Wagman et al., J. Phys. Chem. Ref. Data 11, Suppl. 2, 1982), ωB97M-V in SMD hydrates a lone HF 14 kJ/mol (43%) too weakly, and a water 4 kJ/mol (16%) too strongly, which by itself makes the side with HF too high.", "smiles": "F + O[Si](O)(O[SiH3])O[SiH3] >> O + O[Si](F)(O[SiH3])O[SiH3]", "free_energy_at_25_C_kJ_per_mol": {"ωB97M-V": -30.9, "PBE0-D3(BJ)": -29.8, "r²SCAN-D4": -32.9, "LC-ωPBE-D3(BJ)": -29.9, "CCSD(T)": -32.2, "ωB97M-V in C-PCM": -28.4}, "energy_without_thermal_terms_by_ωB97M-V_kJ_per_mol": -40.3}, "other_saddles_or_held_points": {"about": "These are the structures' own B3LYP-D4 energies, with no thermal terms, above the reactants' complex. None is on the paths above.", "list": [{"between": ["the reactants' complex", "an adduct"], "is_a_saddle": true, "energy_kJ_per_mol": 57.8, "changing_bonds_ang": ["O–H 1.30", "Si–F 2.15", "F–H 1.07"]}]}, "starts_in_the_search": 8905, "series": ["Si–OH, with OH or OSiH₃ on the centre, in which what changes is the number of OSiH₃ groups on the centre", "Si(OSiH₃)₂(OH)–OH with each etchant"], "structures_ang": {"the separate cluster": ["O -2.441 0.734 0.450", "Si -0.810 0.674 0.385", "O -0.113 2.071 0.872", "O -0.294 0.429 -1.129", "Si 0.935 0.482 -2.228", "O -0.396 -0.566 1.340", "Si 0.429 -1.984 1.510", "H -2.897 1.464 0.005", "H -0.295 2.407 1.763", "H 0.892 1.777 -2.947", "H 2.237 0.339 -1.533", "H 0.745 -0.633 -3.183", "H 1.373 -1.848 2.644", "H 1.174 -2.278 0.263", "H -0.540 -3.069 1.789"], "the reactants' complex": ["O 0.515 -1.523 0.572", "Si 0.765 0.062 0.823", "O -0.341 0.716 1.817", "Si -1.484 0.537 2.986", "O 2.245 0.176 1.484", "Si 3.253 0.983 2.505", "O 0.668 0.952 -0.546", "F -3.253 0.188 0.134", "F -1.589 -1.233 -3.027", "F 0.532 -1.471 -3.882", "O -1.832 -2.186 -0.511", "O -1.840 1.007 -1.635", "O 2.189 0.185 -2.566", "H -0.353 -1.799 0.159", "H -2.129 -0.792 2.884", "H -0.833 0.660 4.314", "H -2.489 1.612 2.836", "H 3.791 2.188 1.830", "H 4.365 0.074 2.866", "H 2.517 1.388 3.727", "H -0.932 1.090 -1.250", "H 1.259 0.698 -1.315", "H -0.460 -1.365 -3.488", "H -2.433 -1.513 -0.139", "H -1.753 -1.928 -1.459", "H -1.770 0.225 -2.241", "H -2.655 0.575 -0.615", "H 1.615 -0.413 -3.100", "H 2.431 0.909 -3.164"], "saddle 1": ["O 0.155 -1.027 -0.433", "Si -0.493 0.433 0.006", "O -1.536 0.482 1.261", "Si -3.127 0.135 1.537", "O -0.597 1.590 -1.145", "Si -1.538 1.918 -2.461", "O 0.853 1.028 0.852", "F -3.152 -2.346 -1.877", "F 1.560 0.136 2.952", "F -2.211 -0.346 -1.033", "O 3.119 1.237 -0.562", "O 2.908 -1.477 -0.510", "O 3.409 -1.756 2.215", "H -0.421 -1.590 -0.969", "H -3.360 0.466 2.965", "H -4.026 0.973 0.711", "H -3.426 -1.301 1.338", "H -1.461 0.848 -3.482", "H -2.946 2.180 -2.085", "H -0.974 3.160 -3.048", "H 1.672 1.201 0.310", "H 3.132 -2.617 2.565", "H -2.749 -1.506 -1.516", "H 3.001 1.567 -1.465", "H 3.167 0.249 -0.647", "H 3.126 -1.643 0.437", "H 1.928 -1.407 -0.518", "H 2.748 -1.118 2.559", "H 1.237 0.529 2.045"], "intermediate 1": ["O 0.289 -1.514 0.136", "Si 1.247 -0.171 -0.138", "O 1.701 0.791 1.128", "Si 3.007 0.873 2.128", "O 1.567 0.279 -1.697", "Si 2.760 -0.058 -2.782", "O -0.298 0.849 -0.245", "F 2.686 -1.113 -0.034", "F -4.203 1.493 0.781", "F -3.978 -0.543 -0.286", "O -1.722 1.058 1.943", "O -2.069 0.067 -1.997", "O -2.164 -1.631 1.444", "H 0.789 -2.336 0.247", "H 4.251 1.138 1.365", "H 2.764 1.997 3.063", "H 3.167 -0.379 2.908", "H 2.834 -1.512 -3.067", "H 2.419 0.661 -4.033", "H 4.078 0.416 -2.296", "H -0.817 0.980 0.615", "H -4.125 0.560 0.285", "H -0.963 0.554 -0.948", "H -2.585 1.401 1.626", "H -1.878 0.084 1.992", "H -1.774 -0.734 -2.455", "H -2.821 -0.222 -1.417", "H -1.319 -1.644 0.942", "H -2.840 -1.343 0.791"], "saddle 2": ["O -0.702 -1.364 0.828", "Si 0.705 -1.334 0.008", "O 2.105 -1.110 0.815", "Si 3.324 -0.025 1.032", "O 0.682 -0.958 -1.584", "Si 0.684 -1.729 -3.038", "O 0.607 0.899 0.130", "F 0.829 -2.981 -0.156", "F -3.160 1.254 -0.651", "F -1.179 1.967 -1.554", "O -0.010 2.221 2.492", "O -2.979 -1.466 -0.991", "O -2.202 0.616 1.799", "H -1.159 -0.554 1.185", "H 3.710 0.605 -0.253", "H 2.938 1.020 2.008", "H 4.479 -0.782 1.570", "H 0.521 -0.695 -4.086", "H 1.968 -2.442 -3.244", "H -0.433 -2.700 -3.122", "H 0.422 1.341 0.989", "H -2.135 1.640 -1.142", "H -0.029 1.289 -0.515", "H 0.052 3.188 2.447", "H 0.473 1.971 3.296", "H -2.224 -1.629 -0.395", "H -3.111 -0.496 -0.921", "H -1.573 1.308 2.088", "H -2.603 0.946 0.964"], "the products' complex": ["O -0.344 -1.703 0.401", "Si 1.248 -1.454 0.343", "O 1.706 -0.690 -0.996", "Si 2.718 0.380 -1.747", "O 1.736 -0.677 1.662", "Si 1.649 -0.249 3.254", "O -0.698 1.703 -2.167", "F 1.996 -2.882 0.331", "F -3.908 0.786 0.080", "F -3.009 0.246 -1.970", "O -0.078 2.282 0.511", "O -1.712 0.407 1.677", "O -1.768 -2.056 -1.739", "H -0.876 -1.863 -0.447", "H 2.333 0.443 -3.173", "H 2.593 1.712 -1.115", "H 4.114 -0.102 -1.621", "H 2.899 -0.678 3.921", "H 1.510 1.222 3.335", "H 0.484 -0.909 3.887", "H -0.449 1.896 -1.236", "H -3.506 0.538 -0.876", "H -1.528 1.186 -2.100", "H 0.839 2.074 0.745", "H -0.628 1.613 0.992", "H -2.542 0.545 1.171", "H -1.318 -0.400 1.284", "H -1.215 -2.174 -2.526", "H -2.247 -1.197 -1.879"], "saddle 3": ["O -0.290 -1.812 0.036", "Si -0.160 -0.332 -0.716", "O -1.711 0.175 -0.329", "Si -2.895 1.044 -1.046", "O -0.262 -0.258 -2.353", "Si 0.712 -0.499 -3.661", "O 0.726 0.842 0.040", "F 3.490 -1.690 0.306", "F -1.654 0.563 3.220", "F 1.776 -1.082 -1.169", "O -0.199 -1.282 2.762", "O -0.746 2.547 1.554", "O 2.171 -0.093 2.221", "H 0.489 -2.376 -0.084", "H -3.569 0.258 -2.112", "H -2.364 2.293 -1.652", "H -3.899 1.400 -0.014", "H 1.105 -1.920 -3.808", "H -0.104 -0.120 -4.842", "H 1.913 0.367 -3.630", "H 0.173 1.503 0.535", "H 1.737 0.329 1.442", "H 2.748 -1.421 -0.341", "H 0.721 -0.901 2.699", "H -0.373 -1.592 1.841", "H -0.181 3.138 2.076", "H -1.106 1.903 2.202", "H 2.779 -0.734 1.806", "H -1.028 -0.249 3.018"], "intermediate 2": ["O -0.463 -1.676 -0.311", "Si 0.546 -0.546 -1.053", "O 1.491 0.514 -0.181", "Si 3.022 0.456 0.415", "O 0.629 -0.535 -2.720", "Si 1.562 -1.335 -3.813", "O -0.745 0.653 -1.031", "F 1.849 -1.736 -1.000", "F -4.087 0.091 1.692", "F -3.537 2.280 1.232", "O -1.075 2.224 0.868", "O -0.298 0.924 2.964", "O -1.698 -1.200 2.106", "H -0.040 -2.540 -0.194", "H 3.268 1.758 1.084", "H 3.186 -0.625 1.418", "H 4.027 0.282 -0.662", "H 1.374 -2.805 -3.734", "H 1.131 -0.879 -5.158", "H 3.002 -1.016 -3.649", "H -0.930 1.553 0.057", "H -3.849 1.108 1.480", "H -1.586 0.359 -1.408", "H -2.087 2.293 1.014", "H -0.701 1.765 1.698", "H -0.759 0.072 2.723", "H 0.646 0.710 3.010", "H -1.307 -1.360 1.215", "H -2.572 -0.787 1.937"], "saddle 4": ["O -0.421 -1.770 -0.194", "Si 0.557 -0.702 -1.042", "O 1.469 0.390 -0.185", "Si 2.950 0.354 0.530", "O 0.598 -0.665 -2.706", "Si 1.558 -1.365 -3.847", "O -0.833 0.450 -1.079", "F 1.853 -1.869 -1.016", "F -4.000 0.044 1.855", "F -3.602 2.172 1.098", "O -1.103 2.168 0.601", "O -0.071 1.089 2.783", "O -1.557 -1.099 2.246", "H 0.034 -2.597 0.026", "H 3.140 1.663 1.200", "H 3.038 -0.721 1.549", "H 4.031 0.171 -0.469", "H 1.439 -2.844 -3.829", "H 1.090 -0.866 -5.163", "H 2.980 -0.983 -3.670", "H -0.955 1.330 -0.215", "H -3.826 1.057 1.496", "H -0.961 0.856 -1.949", "H -2.091 2.218 0.794", "H -0.676 1.838 1.450", "H -0.376 1.491 3.610", "H -0.601 0.251 2.684", "H -1.210 -1.331 1.355", "H -2.454 -0.730 2.088"]}, "run_times": ["search by a learned potential (OrbMol-v2) plus a model of solvation (29 atoms): 1,012 s on 32 vCPUs (AMD EPYC).", "convergence of saddles, with the descents to their ends, by B3LYP-D4 in C-PCM water, in PySCF, 5 runs (29 atoms): 569 to 1,205 s each on 16 vCPUs (AMD EPYC, Intel Xeon).", "relaxation of the lowest candidates by B3LYP-D4 in C-PCM water, in PySCF, 5 runs (29 atoms): 120 to 597 s each on 16 vCPUs (AMD EPYC, Intel Xeon).", "vibrations by B3LYP-D4 in C-PCM water, in PySCF, 8 runs (29 atoms): 565 to 1,095 s each on 32 vCPUs (AMD EPYC, Intel Xeon).", "def2-TZVPD single points in PySCF, in four functionals in SMD water, and in ωB97M-V also in C-PCM and a vacuum, 10 runs (29 atoms): 639 to 783 s each on 8 vCPUs (AMD EPYC, Intel Xeon).", "search by a learned potential (OrbMol-v2) plus a model of solvation, 3 runs (14 to 15 atoms): 109 to 416 s each on 16 vCPUs (AMD EPYC).", "relaxation of the lowest candidates by B3LYP-D4 in C-PCM water, in PySCF, 5 runs (2 to 15 atoms): 12 to 327 s each on 4 vCPUs (AMD EPYC, Intel Xeon).", "vibrations by B3LYP-D4 in C-PCM water, in PySCF, 2 runs (14 to 15 atoms): 130 to 145 s each on 16 vCPUs (AMD EPYC).", "vibrations by B3LYP-D4 in C-PCM water, in PySCF, 3 runs (2 to 14 atoms): 7 to 177 s each on 4 vCPUs (AMD EPYC).", "search by a learned potential (OrbMol-v2) plus a model of solvation, 2 runs (2 to 3 atoms): 10 to 11 s each on 4 vCPUs (AMD EPYC).", "def2-TZVPD single points in PySCF, in four functionals in SMD water, and in ωB97M-V also in C-PCM and a vacuum, 5 runs (2 to 15 atoms): 11 to 255 s each on 4 vCPUs (AMD EPYC)."]}